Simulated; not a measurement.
{"formula": "Sc3Mg2", "space_group": "P4/mmm", "property": "magnetic ground state among collinear orders", "method": {"name": "r²SCAN", "program": "dft", "known_error": "On metals with no moment on V to Ni or in an f shell in our tests, it told rightly whether a magnet has a net moment or is an antiferromagnet in 4 of 7, gave moments to 7 of 18 that have no magnetic order, and made weak magnets' moments several times too large. Its competing phases and elements may have used any of our builds. Put on one zero, their energies agreed within 0.13 meV per atom in nine of ten, but about one magnetic run in fifty ended in another state."}, "notes": ["The moments are spins alone, and a site's is that within a sphere whose radius is about 0.4 of its atom's shortest bond.", "A label such as Sc3 counts that element's sites, in the structure's order.", "r²SCAN can give a metal moments that are too large, or that the real one lacks, and can choose the wrong order."], "caution": "Some of these results are doubtful; see the notes after them.", "structure": {"cell": {"a": 3.55, "c": 18.798}, "sites": [["Sc", "1a", 0, 0, 0], ["Sc", "1d", 0.5, 0.5, 0.5], ["Sc", "2g", 0, 0, 0.1955], ["Sc", "2g", 0, 0, 0.3938], ["Mg", "2h", 0.5, 0.5, 0.0978], ["Mg", "2h", 0.5, 0.5, 0.2944]], "relaxed_in": "r²SCAN", "starting_structure": "a calculated one from the Alexandria database"}, "values": {"magnetic_order": "antiferromagnetic", "kind_of_order_is_decided_in_this_method": true, "net_moment_μB_per_formula_unit": 0.0, "site_moments_μB": {"Sc3": [0.16, -0.16], "Sc4": [0.43, -0.43]}, "list_of_orders": [{"order": "the ground state's order (spins opposed in none of the Sc4–Sc4 pairs at 3.51 Å, all of the Sc3–Sc4 pairs at 3.77 Å and all of the Sc4–Sc4 pairs at 4.23 Å)", "energy_meV_per_magnetic_atom": -12.3}, {"order": "spins opposed in none of the Sc4–Sc4 pairs at 3.51 Å, all of the Sc3–Sc4 pairs at 3.77 Å and none of the Sc4–Sc4 pairs at 4.23 Å", "energy_meV_per_magnetic_atom": -0.6}, {"order": "parallel spins", "energy_meV_per_magnetic_atom": 0}]}, "ground_state": {"method": "r²SCAN", "program": "dft", "energy_above_hull_meV_per_atom": 12}, "notes_on_the_results": {"notes": ["By their coarse meshes of k-points, the list's energies can be several meV off.", "Spins are parallel out to 3.55 Å, and opposed in all of the Sc4–Sc4 pairs at 3.99 Å and in none at 5.02 Å. That leaves out the Sc atoms with smaller moments. The spins form alternating (001) layers, 4.0 to 14.8 Å apart.", "This is the lowest state found from 19 collinear starts. The list's distances and energies, per magnetic atom, are from rougher runs with fewer k-points, on the structure relaxed from parallel spins. With the two compared states relaxed and with the full k-points, this state lies 25 meV per magnetic atom below parallel spins. The list leaves out further states, from +24 up. The atoms that count as magnetic here are 1/3 of the Sc.", "This order ends lower than in the list, after a relaxation that strains the crystal by up to 2.5% and shifts atoms by up to 0.07 Å."]}}